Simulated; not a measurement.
{"formula": "WNi5Ir6", "space_group": "Immm", "property": "Mössbauer parameters", "of": {"nucleus": "193Ir"}, "method": {"name": "r²SCAN", "program": "dft", "known_error": "These runs use the DFT code's usual PAW data, as the ground state did."}, "notes": ["The hyperfine field rests on the calculated magnetic order, leaves out its orbital and dipolar parts, which can be as large, and isn't given as a value. It has hardly been tested at this nucleus, and may be several times off.", "Spin–orbit coupling is left out, which can move the gradients at and beside W and Ir. In our tests it moved some heavy elements' by next to nothing, and Bi's in Bi₂Se₃ by over half.", "The gradients are those of the magnetic state, whose order, uneven filling of the orbitals or slight distortion can give a site a gradient or an asymmetry that the structure's symmetry forbids.", "The remaining notes are on the crystal's structure and ground state.", "r²SCAN can give a metal moments that are too large, or that the real one lacks, and can choose the wrong order."], "caution": "The crystal's structure or ground state is in some doubt; see the notes after the results.", "structure": {"cell": {"a": 3.809, "b": 7.124, "c": 11.405}, "sites": [["W", "2a", 0, 0, 0], ["Ni", "2d", 0.5, 0, 0.5], ["Ni", "4i", 0, 0, 0.3326], ["Ni", "4j", 0.5, 0, 0.1597], ["Ir", "4h", 0, 0.2422, 0.5], ["Ir", "8l", 0, 0.2525, 0.1688]], "relaxed_in": "r²SCAN", "starting_structure": "a calculated one from the Alexandria database"}, "values": {"sites": {"Ir1": {"isomer_shift_mm_per_s": 0.74, "quadrupole_splitting_mm_per_s": 1.08, "Vzz_1e21_V_per_m2": 6.91, "asymmetry": 0.3, "Vzz_axis": "along b", "contact_hyperfine_field_T": null}, "Ir2": {"isomer_shift_mm_per_s": 0.59, "quadrupole_splitting_mm_per_s": 1.2, "Vzz_1e21_V_per_m2": 7.79, "asymmetry": 0.04, "Vzz_axis": "along b", "contact_hyperfine_field_T": null}}, "mean_isomer_shift_mm_per_s": 0.64}, "ground_state": {"method": "r²SCAN", "program": "dft", "energy_above_hull_meV_per_atom": 79, "magnetic_order": "ferrimagnetic", "kind_of_order_is_decided_in_this_method": false}, "notes_on_the_results": {"notes": ["The parameters are for atoms at rest. Velocities are for the γ ray of 73 keV. The splitting has the sign of eQVzz, for the ground level's tabulated quadrupole moment Q of +751 mb (Stone, IAEA, INDC(NDS)-0833, 2021). A site's number counts its element's sites in the structure's order.", "At Ir1 the calculation gives a contact hyperfine field of +3.7 T, counted as positive along the crystal's net spin moment.", "At Ir2 the calculation gives a contact hyperfine field of −1.9 T, counted as positive along the crystal's net spin moment.", "By Löwdin's projections in the DFT code, Ir1's d orbitals hold 7.96 electrons, and dxy + dx²−y² − (dxz + dyz)/2 − dz² is −0.06, with z along the axis of Vzz; Ir2's d orbitals hold 7.98 electrons, and dxy + dx²−y² − (dxz + dyz)/2 − dz² is −0.11, with z along the axis of Vzz. These counts move charge from anions to cations, so they compare only between sites with like neighbours, and to about 0.03 electron. A positive imbalance makes Vzz more positive, but uneven p orbitals, which aren't counted, often outweigh it.", "The isomer shift is against Ir metal, from the density at the nucleus by a straight line that is fitted to the measured shifts of 7 sites. So few sites make the known error itself unsure, and five of them are complex ions, which we calculated in salts of our own choice.", "The remaining notes are on the crystal's structure and ground state.", "The magnetic order is undecided, since the lowest states are too close to rank with confidence."]}, "run_times": {"this_property": ["r²SCAN single point with electric field gradients (12 atoms, 1,152 k-points, spin-polarised): 70 s on 16 vCPUs (Intel Xeon).", "r²SCAN single point with electric field gradients on a coarser k-mesh as a check (12 atoms, 540 k-points, spin-polarised): 4.2 min on 4 vCPUs (Intel Xeon).", "r²SCAN single point (12 atoms, 540 k-points, spin-polarised): 34 s on 16 vCPUs (AMD EPYC).", "Together these used 45 vCPU-minutes."]}}